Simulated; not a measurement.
{"formula": "MgZnS2", "space_group": "Cm", "property": "second-order optical susceptibility", "method": {"name": "r²SCAN perturbation theory to third order, for the electrons at low frequency with the ions held", "program": "The DFT code, with our own scripts for the figures over directions", "known_error": "In our tests on 17 crystals with gaps over 1.5 eV in r²SCAN, a main entry was typically 15% from the one measured with infrared light and at worst 3 times it, in NaNO₂, and small entries were far rougher."}, "notes": ["The response has local fields but no excitons, and keeps r²SCAN's own gap, which is about 3.2 eV on its k-mesh, though a mesh can miss the band edges.", "d is half of χ⁽²⁾, in Voigt's notation with x along a, y along b and z normal to both. Symmetry, and Kleinman's at low frequency, gives the entries that aren't listed, and all change sign in the inverted crystal.", "A powder's d is Kurtz and Perry's root mean square over orientations, which ignores phase matching. The largest d is a size, without its sign.", "Miller's ratio is the powder's d over the cube of the mean linear susceptibility.", "A direction in square brackets is a lattice vector's.", "The remaining notes are on the crystal's structure and ground state.", "The gap in r²SCAN is typically 20 to 30% too narrow, by our tests."], "structure": {"cell": {"a": 14.416, "b": 3.909, "c": 6.788, "beta": 117.96}, "sites": [["Mg", "2a", 0, 0, 0], ["Mg", "2a", 0.2449, 0, 0.9081], ["Zn", "2a", 0.494, 0, 0.4919], ["Zn", "2a", 0.7488, 0, 0.4172], ["S", "2a", 0.0535, 0, 0.7088], ["S", "2a", 0.3083, 0, 0.3136], ["S", "2a", 0.5636, 0, 0.2397], ["S", "2a", 0.8093, 0, 0.8012]], "relaxed_in": "r²SCAN", "starting_structure": "a calculated one from the Alexandria database"}, "values": {"powder_d_pm_per_V": 2.28, "largest_d_with_pump_and_harmonic_polarised_alike_pm_per_V": 4.49, "light_polarised_for_that_d": "along [101]", "d_pm_per_V": {"d31": -2.57, "d11": -2.37, "d12": 2.25, "d33": 0.87, "d32": 0.74, "d13": -0.21}, "refractive_indices_for_light_polarised": {"at θ = 9° from z and φ = 180° from x": 2.105, "along b": 2.133, "at θ = 81° from z and φ = 0° from x": 2.145}, "miller_ratio_pm_per_V": 0.052}, "ground_state": {"method": "r²SCAN", "program": "dft", "energy_above_hull_meV_per_atom": 28, "magnetic_order": "none"}, "run_times": {"this_property": ["r²SCAN DFPT Raman tensors and χ⁽²⁾ with their ground state (8 atoms, 48 k-points, 405-point k-mesh for the density and further k-points of its own for the field's response): 87 s on 16 vCPUs (AMD EPYC)."]}}